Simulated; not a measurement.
{"formula": "TlRu(SO4)2", "space_group": "C2/m", "property": "magnetic ground state among collinear orders", "method": {"name": "r²SCAN", "program": "dft", "known_error": "On insulators without a U in our tests, it told rightly whether a magnet has a net moment or is an antiferromagnet in 124 of 135, missed measured ordered moments by 0.4 μB on average, and gave an order to 9 of 22 that really have none. Its competing phases and elements may have used any of our builds. Put on one zero, their energies agreed within 0.13 meV per atom in nine of ten, but about one magnetic run in fifty ended in another state."}, "notes": ["The moments are spins alone, and a site's is that within a sphere whose radius is about 0.4 of its atom's shortest bond. That holds only a third to three quarters of a 4d or 5d ion's spin.", "The values with spin–orbit coupling rest on a further run, with no atom moved and the spins started along c. All the others leave it out.", "The magnetic orders were compared without spin–orbit coupling, which is strong on Ru, and can change which is lowest."], "caution": "Some of these results are doubtful; see the notes after them.", "values": {"magnetic_order": "antiferromagnetic", "kind_of_order_is_decided_in_this_method": true, "net_moment_μB_per_formula_unit": 0.0, "site_moments_μB": {"Ru": [0.61, -0.61]}, "with_spin_orbit": {"sizes_of_spin_moments_μB": {"Ru": 0.61}}, "without_it_on_the_same_k_points": {"sizes_of_spin_moments_μB": {"Ru": 0.61}}, "list_of_orders": [{"order": "the ground state's order (spins opposed in half of the Ru–Ru pairs at 4.82 Å and all at 8.22 Å)", "energy_meV_per_magnetic_atom": -17.6}, {"order": "spins opposed in half of the Ru–Ru pairs at 4.82 Å and none at 8.22 Å", "energy_meV_per_magnetic_atom": -17.4}, {"order": "spins opposed in all of the Ru–Ru pairs at 4.82 Å and all at 8.22 Å", "energy_meV_per_magnetic_atom": -1.0}, {"order": "spins opposed in all of the Ru–Ru pairs at 4.82 Å and none at 8.22 Å", "energy_meV_per_magnetic_atom": -0.8}, {"order": "parallel spins", "energy_meV_per_magnetic_atom": 0}]}, "structure": {"cell": {"a": 8.13, "b": 5.192, "c": 8.215, "beta": 95.76}, "sites": [["Tl", "2a", 0, 0, 0], ["Ru", "2c", 0, 0, 0.5], ["S", "4i", 0.3791, 0, 0.6897], ["O", "4i", 0.2541, 0, 0.5478], ["O", "4i", 0.3179, 0, 0.8492], ["O", "8j", 0.0099, 0.2684, 0.3215]], "relaxed_in": "r²SCAN", "starting_structure": "a calculated one from the Alexandria database"}, "ground_state": {"method": "r²SCAN", "program": "dft", "energy_above_hull_meV_per_atom": 7}, "notes_on_the_results": {"notes": ["By their coarse meshes of k-points, the list's energies can be several meV off.", "The crystal lies 7 meV per atom above another structure of this formula, one from our own calculations in space group R-3.", "Spins are opposed in half of the Ru–Ru pairs at 4.82 Å and in all at 5.19 Å. The spins form alternating (1 1 −1) layers, 3.9 Å apart.", "This is the lowest state found from seven collinear starts. The list's distances and energies, per Ru, are from rougher runs with fewer k-points, on the structure relaxed from parallel spins. With the two compared states relaxed and with the full k-points, this state lies 17.8 meV per Ru below parallel spins. The list leaves out further states, from −0.2 up.", "Without a U, the gap in r²SCAN of a compound with moments on an open d shell can be several times too narrow."]}}